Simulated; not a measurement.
{"formula": "Sc2HfSe4", "space_group": "C2/m", "property": "optical response and colour of a metal", "method": {"name": "r²SCAN", "program": "dft", "known_error": "In our tests on 21 metals, its reflectance near 633 nm missed the measured one by 4 percentage points in the median, but by 19 to 28 in copper, TiN and AuAl₂, and in an earlier test by 38 in VN."}, "notes": ["The spectrum is that of independent particles, without local fields or spin–orbit coupling. The free electrons' damping isn't calculated, but taken as 0.1 eV. The transitions between bands are smeared by 0.1 eV, and their lifetimes, which would smooth peaks and dips, are left out.", "A reflectance is a flat surface's at normal incidence, and the colour is that of its mirror reflection in daylight. They and ε are means over polarisations. The film is free-standing and has that mean ε, and the sunlight is AM1.5G. The sphere is far smaller than the wavelength, and a value for a range is a mean over photon energy. The dip is the lowest clear local minimum from 390 to 750 nm, and its place is only rough."], "caution": "Some of these results are doubtful; see the notes after them.", "values": {"unscreened_plasma_energy_of_free_electrons_eV": null, "polarisation_of_plasmon_and_onset": "none, as they are those of the mean ε", "lowest_plasmon_eV": null, "interband_onset_eV": null, "reflectance_percent": {"450 nm": 26, "550 nm": 18, "633 nm": 21, "650 nm": 25}, "permittivity_at_633_nm": {"ε1": 1.8, "ε2": 4.1}, "dip_in_reflectance": {"wavelength_nm": 580, "reflectance_percent": 16}, "interband_ε2": {"0.5 eV": 16, "0.75 eV": 23, "1 eV": 23, "1.25 eV": 15, "1.5 eV": 8.2, "2 eV": 3.6, "3 eV": 5.4, "5 eV": 7.4}, "colour_CIELAB": {"L*": 50, "a*": 6, "b*": -13, "C*": 14}, "sunlight_absorbed_by_an_opaque_piece_percent": 64, "daylight_through_a_10_nm_film_percent": 73, "width_of_hyperbolic_range_eV": 0.0, "absorption_of_a_small_sphere_in_water_um2_per_um3": {"400 to 700 nm": 11, "700 to 1350 nm": 10}, "mean_interband_ε2_from_800_to_2500_nm": 18}, "structure": {"cell": {"a": 14.049, "b": 3.853, "c": 6.77, "beta": 118.56}, "sites": [["Sc", "4i", 0.2549, 0, 0.236], ["Hf", "2a", 0, 0, 0], ["Se", "4i", 0.1192, 0, 0.7898], ["Se", "4i", 0.3728, 0, 0.7095]], "relaxed_in": "r²SCAN", "starting_structure": "a calculated one from the Alexandria database"}, "ground_state": {"method": "r²SCAN", "program": "dft", "energy_above_hull_meV_per_atom": 52, "magnetic_order": "none"}, "notes_on_the_results": {"notes": ["In this method it is a semimetal, whose few free carriers depend on how the Fermi level is smeared. Their plasma energy comes out about 1.3 eV (1.4 at 50° from a, 1.3 along b and 1.3 at 21° from c), which is too rough to count as a value, and the plasmon gets none either.", "Up to 8 eV, the mean ε₂ of the transitions between bands has local peaks of 24 at 0.7 eV and 8.1 at 5.6 eV. It is already over 1 at 0.3 eV, the lowest energy that is looked at, so no onset is given.", "At 633 nm, by axis, ε is −0.09 + 4.9i nearly perpendicular to the bc plane, 1.5 + 2.9i along b and 4.1 + 4.5i at 7° from c. Depending on the polarisation, the reflectance runs from 16 to 27%, a contrast of 12 points by the unrounded values.", "Between 0.5 and 5 eV, a small sphere of it in water absorbs with its most prominent peak at 1.78 eV, where its cross-section for each volume is 22 μm² per μm³ and ε is −0.80 + 5.2i for the polarisation that absorbs most. By 5 eV that cross-section has risen further, to 37. The sphere's plasmon needs ε₁ near −3.5 and a small ε₂.", "From 1.07 eV to 1.97 eV, ε₁ is negative for one polarisation and positive for another, and that is the widest of several such stretches. But to count as hyperbolic it has to be larger in size than ε₂ in both, and no such range is 0.05 eV wide. Within that stretch it comes nearest at 1.44 eV, where ε is −8.4 + 9.8i at 7° from a and 9.2 + 7.9i nearly perpendicular to the ab plane."]}, "run_times": {"this_property": ["r²SCAN single point with independent-particle optics (7 atoms, 384 k-points, 118 bands, k·p interpolation between the k-points): 92 s on 4 vCPUs (AMD EPYC)."]}}